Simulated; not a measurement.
{"formula": "KMgPO4·6H2O", "space_group": "Pmn2_1", "property": "Pockels effect", "method": {"name": "r²SCAN perturbation theory for χ⁽²⁾, the Raman tensors and the Born charges, and r²SCAN+rVV10 finite displacements for the vibrations at Γ, in a clamped cell at 0 K and at low optical frequency", "program": "The DFT code, with our own scripts for combining those by Veithen, Gonze and Ghosez's formula", "known_error": "The error of these figures isn't known, since our tests against measurement counted no such run."}, "notes": ["The groups that contain hydrogen are held in one orientation here. In a real crystal such groups often turn or are disordered, which can average their share of the effect away.", "The remaining notes are on the crystal's structure and ground state.", "The gap in r²SCAN+rVV10 is typically 20 to 30% too narrow, by our tests."], "caution": "Some of these results are doubtful; see the notes after them.", "structure": {"cell": {"a": 6.814, "b": 6.1, "c": 11.001}, "sites": [["K", "2a", 0, 0.1338, 0.0066], ["Mg", "2a", 0, 0.1191, 0.3537], ["H", "2a", 0, 0.6682, 0.3883], ["H", "2a", 0, 0.7698, 0.5212], ["H", "4b", 0.1181, 0.5018, 0.2352], ["H", "4b", 0.204, 0.2864, 0.5458], ["H", "4b", 0.1757, 0.6782, 0.9251], ["H", "4b", 0.1783, 0.8824, 0.7085], ["H", "4b", 0.2497, 0.1297, 0.7192], ["P", "2a", 0, 0.5002, 0.7277], ["O", "2a", 0, 0.4365, 0.275], ["O", "2a", 0, 0.5179, 0.8669], ["O", "2a", 0, 0.7316, 0.6693], ["O", "2a", 0, 0.8065, 0.4331], ["O", "4b", 0.186, 0.3791, 0.6841], ["O", "4b", 0.206, 0.0241, 0.2286], ["O", "4b", 0.2288, 0.2206, 0.4646]], "relaxed_in": "r²SCAN+rVV10", "starting_structure": "a measured one from the Crystallography Open Database"}, "values": {"largest_r_pm_per_V": null, "largest_n3r_pm_per_V": null, "largest_n3r_over_the_permittivity_along_the_field_pm_per_V": null}, "ground_state": {"method": "r²SCAN+rVV10", "program": "dft", "energy_above_hull_meV_per_atom": 0, "magnetic_order": "none"}, "notes_on_the_results": {"notes": ["This run failed a check, so its figures are only in these notes, as calculated, and aren't given as values. A polar vibration, at 22 cm⁻¹, is too near zero to tell whether the crystal would distort, since for such a vibration a real frequency under 33 cm⁻¹ can't be told from an imaginary one. That vibration's kinetic energy is 59% O and 39% K. Most of the result comes from the ions, and a proton lies in a short hydrogen bond. Harmonic vibrations describe such a bond poorly, since they leave out the proton's zero-point motion and tunnelling.", "The electrons' response keeps r²SCAN's own gap, which is about 5.5 eV on its k-mesh, though a mesh can miss the band edges. The cell is clamped, as above its acoustic resonances, so the part that a piezoelectric strain adds is left out.", "r in pm/V, with its electrons' and its ions' parts in brackets, and x, y and z along a, b and c: r₃₃ = −2.68 (−0.69, −1.99), r₁₃ = +1.11 (+0.40, +0.71), r₄₂ = +1.05 (+0.39, +0.66), r₂₃ = +0.88 (+0.39, +0.49), r₅₁ = +0.56 (+0.40, +0.16), and symmetry gives the rest.", "The largest coefficient for any polarisation of the light and direction of the field is 2.68 pm/V, for light polarised along c and a field along c. The clamped permittivity along that field is 6.20.", "Of that coefficient, taken as positive, the electrons give +0.69 pm/V and the ions +1.99. The ions' largest parts come from the vibrations at 246 cm⁻¹ (+0.40 pm/V, with its kinetic energy 66% on O and 27% on Mg), 3101 cm⁻¹ (+0.32 pm/V, with 93% on H) and 47 cm⁻¹ (+0.31 pm/V, with 56% on O, 22% on K and 11% on P).", "The electrons' refractive index n at low frequency is 1.494 for light polarised along a, 1.496 along b and 1.490 along c. A field E changes the refractive index n by −n³rE/2.", "The product n³r reaches 8.87 pm/V, for about the same light and field as r.", "The ratio of n³r to the clamped permittivity along the field reaches 1.43 pm/V, for about the same light and field as r.", "A proton lies in a short hydrogen bond, which harmonic vibrations describe poorly, so the ions' part is rough."]}, "run_times": {"this_property": ["r²SCAN DFPT Raman tensors and χ⁽²⁾ with their ground state (50 atoms, 18 k-points, 24-point k-mesh for the density and further k-points of its own for the field's response): 3.5 min on 16 vCPUs (Intel Xeon).", "r²SCAN+rVV10 finite-difference Γ-point phonons with their ground state (50 atoms, 24 k-points): 13 min on 16 vCPUs (Intel Xeon).", "r²SCAN DFPT permittivity and Born charges with their ground state (50 atoms, 24 k-points, further k-points of its own for the field's response): 27 s on 16 vCPUs (AMD EPYC).", "Together these used 4.5 vCPU-hours."]}}